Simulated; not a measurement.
{"formula": "Sc4Mg5In", "space_group": "C2/m", "property": "magnetic ground state among collinear orders", "method": {"name": "r²SCAN", "program": "dft", "known_error": "On metals with no moment on V to Ni or in an f shell in our tests, it told rightly whether a magnet has a net moment or is an antiferromagnet in 4 of 7, gave moments to 7 of 18 that have no magnetic order, and made weak magnets' moments several times too large. Its competing phases and elements may have used any of our builds. Put on one zero, their energies agreed within 0.13 meV per atom in nine of ten, but about one magnetic run in fifty ended in another state."}, "notes": ["The moments are spins alone, and a site's is that within a sphere whose radius is about 0.4 of its atom's shortest bond.", "A label such as Sc1 counts that element's sites, in the structure's order.", "The polarisation is averaged over about 0.1 eV."], "caution": "Some of these results are doubtful; see the notes after them.", "values": {"magnetic_order": "ferromagnetic", "kind_of_order_is_decided_in_this_method": false, "net_moment_μB_per_formula_unit": 0.3, "magnetisation_T": 0.015, "site_moments_μB": {"Sc1": 0.09}, "spin_polarisation_at_fermi_level_percent": 8, "list_of_orders": [{"order": "parallel spins", "energy_meV_per_magnetic_atom": 0}, {"order": "no moments", "energy_meV_per_magnetic_atom": 1.1}]}, "structure": {"cell": {"a": 14.952, "b": 5.048, "c": 6.234, "beta": 105.07}, "sites": [["Sc", "4i", 0.1965, 0, 0.7997], ["Sc", "4i", 0.4012, 0, 0.6031], ["Mg", "2a", 0, 0, 0], ["Mg", "4i", 0.2015, 0, 0.2995], ["Mg", "4i", 0.3979, 0, 0.09], ["In", "2c", 0, 0, 0.5]], "relaxed_in": "r²SCAN", "starting_structure": "a calculated one from the Alexandria database"}, "ground_state": {"method": "r²SCAN", "program": "dft", "energy_above_hull_meV_per_atom": 16}, "notes_on_the_results": {"notes": ["By their coarse meshes of k-points, the list's energies can be several meV off.", "The magnetic order is undecided, since the lowest states are too close to rank with confidence. The values are for one of them. DFT often gives a metal weak moments that the real one lacks, so this one's may not be real.", "No state is clearly lower than this one, of those found from seven collinear starts. The list's distances and energies, per magnetic atom, are from rougher runs with fewer k-points, on the structure relaxed from parallel spins. With the full k-points, and relaxed only where that promised a gain, the best other state lies 1.3 meV per magnetic atom higher. One rougher run, whose opposed spins are slight within the atomic spheres, ended 1.3 meV per magnetic atom below parallel spins, and isn't counted among the other states. The atoms that count as magnetic here are half of the Sc."]}}